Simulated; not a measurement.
{"title": "Dissociative adsorption, on bare Pt(111): TiCl₄ dissociates at its bond to Cl", "sort": "dissociative adsorption", "process": "Steps of this sort occur in chemical vapour and atomic layer deposition. These molecules and this surface are one of many combinations that were calculated for comparison, and need not be a working process.", "equation": "TiCl₄ → TiCl₃* + Cl*", "notation": "A star marks what is bound to the surface.", "surface": "bare Pt(111)", "molecules": ["TiCl₄, titanium tetrachloride"], "series": [{"series": "on several surfaces: TiCl₄ dissociates at its bond to Cl", "what_changes": "the surface", "here": "bare Pt(111)"}, {"series": "on bare Pt(111): MCl₄ dissociates at its bond to Cl", "what_changes": "the central atom M", "here": "Ti"}, {"series": "on bare Pt(111): TiL₄ dissociates at its bond to L", "what_changes": "the ligand L", "here": "Cl"}, {"series": "on bare Pt(111): TiCl₄ loses one Cl after another, the first as it arrives from the gas", "what_changes": "the number of ligands already lost", "here": 0}], "method": {"slab": "The slab was cut from the bulk crystal, with 4 atomic layers. The lowest 2 are held at the bulk's places. The cell has r²SCAN+rVV10's own lattice constants. For this record DFT relaxed all but the 32 held atoms of the slab's 64 (Pt₆₄), in a periodic cell of 11.10 by 11.10 Å at 120° (1.07 nm²) that is 22.5 Å high.", "dft": "Plane-wave PAW DFT in our DFT code, with a cutoff of 570 eV (around which the plane waves fade out), a 3×3 mesh of k-points centred on Γ, Gaussian smearing of 0.2 eV and a dipole correction. Each gas is one molecule in a box, at the same cutoff. Structures were converged on r²SCAN+rVV10's own forces, to 0.03 eV/Å unless a doubt says otherwise, by our optimiser, in which a learned potential only chooses the next point. Each energy is then a single point with a search for lower electronic states, magnetic ones included. The values in rev-vdW-DF2 and RPBE are such single points on r²SCAN+rVV10's structures, and not those methods' own minima or saddles. RPBE has no dispersion term, so can put a state that dispersion binds, as it does a large adsorbed molecule, far too high.", "search": "Paths were searched with the potential PET-MAD (PET-MAD-S 1.6, learned from r²SCAN without spin), with D3(BJ) added. From 6 choices of reacting atoms it relaxed 224 poses with the bonds half made, tried to climb from 32 of them to saddles, and drove the bonds from 20 other starts, and found 37 paths, repeats included. The choices were of these sorts: over one Pt atom; with the molecule's Ti brought to a Pt atom bonded to nine Pt, and its Cl to a Pt atom bonded to nine Pt; with only the ligand brought to a Pt atom bonded to nine Pt. A second learned potential made 182 further searches for saddles and relaxed 200 poses of the adsorbed gas. 10 of the lowest paths were then tried in DFT. The record gives one that runs downhill from the gas if there is one, and otherwise the lowest, preferring those without side reactions. Each saddle has a negative curvature in DFT, and was followed down on both sides. A lower path, or another reaction altogether, may exist. Any barrier between the gas and the path's start wasn't searched for in DFT.", "zero_point_terms": "They are harmonic, from the vibrations of 6 atoms at and around the reacting bonds, with all the others held. Each is for r²SCAN+rVV10's own states, and needn't suit a method whose value is between others.", "warnings": "The optimiser's points go through the program's interface for dynamics, which can warn of a trajectory's energy whenever the search jumps to an unrelated structure. A real change of electronic state at a given structure shows against its single point, and is then listed as a doubt."}, "known_errors": ["This sort of step missed our check against measurements. Against 10 barriers from the gas to the dissociation of H₂, CH₄ and NH₃ on elemental metals, derived from experiments, r²SCAN+rVV10 was off by 0.34 eV on average (55% of their mean size), and too low in 9. Of 24 differences over 0.3 eV between those cases, r²SCAN+rVV10 had the right sign in 24, and was off by 0.26 eV (35%) on average. Most of the references are for a rigid face, where ours relaxes. That of H₂ on Ru is on the way in from the gas, where ours is a later saddle. No precursor was checked.", "In 97 random steps of this kind, searched with one potential, a second search with twice the tries found a path more than 0.1 eV lower, or one with no barrier, in 16, where barriers averaged 0.9 eV. Three slower ones hadn't ended, and neither search can find a mechanism that wasn't among its routes.", "On our structures, mostly of non-metals, VASP's single points repeated 133 of r²SCAN+rVV10's barriers to 0.008 eV on average (1% of their mean size), and 159 reaction energies to 0.012 eV (1%). A finer k-mesh moved such values by under 0.01 eV on average (under 1%), and by 0.17 eV at most.", "Energies are electronic ones, extrapolated to no smearing, with no zero-point, thermal or entropy terms and no spin–orbit coupling. They hold for this slab and coverage, and the slab's size wasn't varied for this case."], "doubts": ["Some of these results are doubtful; see the notes after them."], "reacting_bonds": {"site_and_mechanism": "over one Pt atom", "bonds_to_break": ["Ti65–Cl66"], "pairs_that_the_search_drew_together": ["Ti65–Pt60", "Cl66–Pt60"]}, "outcome": "Two saddles were found on the path.", "values": [{"quantity": "barrier", "definition": "The energy of saddle 1 less that of the path's start. It's the path's largest rise from a minimum to a later saddle.", "eV": {"r²SCAN+rVV10": 0.32, "rev-vdW-DF2": 0.28, "RPBE": 0.23}, "agreement": "The slab's 2 methods with dispersion span 0.04 eV, or 12% of r²SCAN+rVV10's value.", "zero_point_term_to_add_eV": {"r²SCAN+rVV10": -0.01}}, {"quantity": "saddle's energy from the gas", "definition": "The energy of saddle 1 less that of the reactants apart. It's negative where the saddle lies below the gas's level.", "eV": {"r²SCAN+rVV10": -1.58, "rev-vdW-DF2": -1.1, "RPBE": 0.59}, "agreement": "The slab's 2 methods with dispersion agree on the sign, and span 0.48 eV, or 30% of r²SCAN+rVV10's value. RPBE, without dispersion, has the opposite sign to r²SCAN+rVV10.", "zero_point_term_to_add_eV": {"r²SCAN+rVV10": 0.0}}, {"quantity": "reverse barrier", "definition": "The energy of saddle 1 less that of the path's end. It's the largest such rise on the way back from the path's end.", "eV": {"r²SCAN+rVV10": 0.29, "rev-vdW-DF2": 0.21, "RPBE": 0.12}, "agreement": "The slab's 2 methods with dispersion span 0.08 eV, or 28% of r²SCAN+rVV10's value.", "zero_point_term_to_add_eV": {"r²SCAN+rVV10": 0.0}}, {"quantity": "largest rise", "definition": "Each method's own largest rise from one state to a later one, between the reactants and the products, among the states that it calculated. In r²SCAN+rVV10 it's from the path's start to saddle 1.", "eV": {"r²SCAN+rVV10": 0.32, "rev-vdW-DF2": 0.28, "RPBE": 0.59}, "agreement": "The slab's 2 methods with dispersion span 0.04 eV, or 12% of r²SCAN+rVV10's value.", "zero_point_term_to_add_eV": {"r²SCAN+rVV10": -0.01}}, {"quantity": "adsorption energy", "definition": "The energy of the path's start less that of the reactants apart. It's negative where the gas binds, before it reacts. Only places near the reacting sites were searched.", "eV": {"r²SCAN+rVV10": -1.9, "rev-vdW-DF2": -1.38, "RPBE": 0.37}, "agreement": "The slab's 2 methods with dispersion agree on the sign, and span 0.52 eV, or 27% of r²SCAN+rVV10's value. RPBE, without dispersion, has the opposite sign to r²SCAN+rVV10.", "zero_point_term_to_add_eV": {"r²SCAN+rVV10": 0.01}}, {"quantity": "reaction energy", "definition": "The energy of the path's end less that of the reactants apart. It's negative where the step releases energy. The product is the minimum in which this path ends, and may not be the lowest.", "eV": {"r²SCAN+rVV10": -1.87, "rev-vdW-DF2": -1.31, "RPBE": 0.47}, "agreement": "The slab's 2 methods with dispersion agree on the sign, and span 0.56 eV, or 30% of r²SCAN+rVV10's value. RPBE, without dispersion, has the opposite sign to r²SCAN+rVV10.", "zero_point_term_to_add_eV": {"r²SCAN+rVV10": 0.0}}], "rate_constants": {"about": "log₁₀ of rates in s⁻¹ over one saddle at one site, by harmonic transition-state theory. Each takes its method's energies, and r²SCAN+rVV10's quantum vibrations of the atoms that the zero-point terms cover, with those under 50 cm⁻¹ raised to that. The spread is that of the methods with dispersion. It isn't the whole error, since tunnelling, other paths, anharmonic motion and the other atoms' entropy are left out. None is given where a barrier is too low for the theory, or from a molecule that the method binds by under 3kT. They haven't been checked against measurements, and aren't rates of growth or etching.", "tables": [{"of": "From the path's start over saddle 1. The molecule can desorb instead, so this doesn't rank gases by how readily they react.", "rates": [{"celsius": 100, "log10_per_second": {"r²SCAN+rVV10": 8.8, "rev-vdW-DF2": 9.3, "RPBE": null}, "spread_in_decades": 0.5}, {"celsius": 200, "log10_per_second": {"r²SCAN+rVV10": 9.7, "rev-vdW-DF2": 10.1, "RPBE": null}, "spread_in_decades": 0.4}, {"celsius": 300, "log10_per_second": {"r²SCAN+rVV10": 10.3, "rev-vdW-DF2": 10.7, "RPBE": null}, "spread_in_decades": 0.4}, {"celsius": 400, "log10_per_second": {"r²SCAN+rVV10": 10.8, "rev-vdW-DF2": 11.0, "RPBE": null}, "spread_in_decades": 0.2}]}, {"of": "Backwards from the path's end over saddle 1.", "rates": [{"celsius": 100, "log10_per_second": {"r²SCAN+rVV10": 8.6, "rev-vdW-DF2": 9.6, "RPBE": 10.8}, "spread_in_decades": 1.0}, {"celsius": 200, "log10_per_second": {"r²SCAN+rVV10": 9.4, "rev-vdW-DF2": 10.2, "RPBE": 11.2}, "spread_in_decades": 0.8}, {"celsius": 300, "log10_per_second": {"r²SCAN+rVV10": 10.0, "rev-vdW-DF2": 10.6, "RPBE": 11.4}, "spread_in_decades": 0.6}, {"celsius": 400, "log10_per_second": {"r²SCAN+rVV10": 10.3, "rev-vdW-DF2": 10.9, "RPBE": 11.5}, "spread_in_decades": 0.6}]}]}, "notes": ["A separate search over sites and conformers found no product of this equation alone that lies more than 0.05 eV below this path's."], "states": {"about": "All of these are r²SCAN+rVV10's, unless a key names another method. An atom's number is its place in the cell, and a bonded neighbour is any atom within about 1.3 times the sum of the covalent radii, which at a saddle can be a mere contact. Energies count from the surface before the step, with any arriving gas far away. An imaginary wavenumber is from DFT's curvature along a direction that the optimiser's model gave, so its size is a lower limit. Where a molecule has no bound empty level, its LUMO is a state of its box. A d band's centre is taken from 10 eV below the Fermi level to 5 eV above. The dipole is the whole cell's, and is positive where its positive end is on top.", "in_order": [{"state": "the surface before the step", "is": "a minimum", "bonded_neighbours_Å": {"Pt60": "9 Pt at 2.77 to 2.79"}, "bader_charges_e": {"Pt60": -0.05}, "work_function_eV": 5.82, "d_band_centres_from_the_fermi_level_eV": {"Pt60": -2.42}, "dipole_e_Å": 0.0}, {"state": "the arriving gas", "is": "a molecule of TiCl₄", "lengths_Å": {"Ti65–Cl66": 2.17}, "bonded_neighbours_Å": {"Ti65": "Cl69 2.17, Cl67 2.17, Cl66 2.17, Cl68 2.17", "Cl66": "Ti65 2.17"}, "bader_charges_e": {"Ti65": 2.03, "Cl66": -0.51}, "homo_lumo_gap_eV": {"r²SCAN+rVV10": 4.07}}, {"state": "the path's start", "is": "a minimum", "energy_eV": -1.9, "lengths_Å": {"Ti65–Cl66": 2.43, "Ti65–Pt60": 3.33, "Cl66–Pt60": 2.39}, "bonded_neighbours_Å": {"Pt60": "Cl66 2.39, 9 Pt at 2.76 to 2.86", "Ti65": "Cl67 2.20, Cl69 2.37, Cl66 2.43, Cl68 2.43, Pt64 2.36, Pt59 2.93", "Cl66": "Pt60 2.39, Ti65 2.43"}, "bader_charges_e": {"Pt60": 0.08, "Ti65": 1.9, "Cl66": -0.46, "sum over the atoms from the gas": -0.02}, "work_function_eV": 5.84, "dipole_e_Å": -0.01, "other_bonds_since_the_reactants": "Pt59–Ti65, Pt59–Cl69, Pt63–Cl68 and Pt64–Ti65 formed"}, {"state": "saddle 1", "is": "a saddle", "energy_eV": -1.58, "lengths_Å": {"Ti65–Cl66": 3.5, "Ti65–Pt60": 3.71, "Cl66–Pt60": 2.32}, "imaginary_wavenumber_per_cm": 65, "bonded_neighbours_Å": {"Pt60": "Cl66 2.32, 9 Pt at 2.75 to 2.84", "Ti65": "Cl67 2.19, Cl69 2.28, Cl68 2.28, Pt64 2.37, Pt63 2.87, Pt59 2.91", "Cl66": "Pt60 2.32"}, "bader_charges_e": {"Pt60": 0.12, "Ti65": 1.88, "Cl66": -0.39, "sum over the atoms from the gas": 0.03}, "work_function_eV": 5.82, "dipole_e_Å": 0.0, "other_bonds_since_the_reactants": "Pt59–Ti65, Pt59–Cl69, Pt63–Ti65, Pt63–Cl68 and Pt64–Ti65 formed"}, {"state": "intermediate 1", "is": "a minimum", "energy_eV": -1.81, "lengths_Å": {"Ti65–Cl66": 4.05, "Ti65–Pt60": 3.78, "Cl66–Pt60": 2.5}, "other_bonds_since_the_reactants": "Pt57–Cl66, Pt59–Ti65, Pt59–Cl69, Pt61–Cl66, Pt63–Ti65, Pt63–Cl68 and Pt64–Ti65 formed"}, {"state": "saddle 2", "is": "a saddle", "energy_eV": -1.8, "lengths_Å": {"Ti65–Cl66": 4.28, "Ti65–Pt60": 4.01, "Cl66–Pt60": 2.48}, "imaginary_wavenumber_per_cm": 21, "bonded_neighbours_Å": {"Pt60": "Cl66 2.48, 9 Pt at 2.67 to 2.96", "Ti65": "Cl67 2.20, Cl68 2.23, Cl69 2.27, Pt64 2.48, Pt63 2.66, Pt59 2.97", "Cl66": "Pt57 2.44, Pt61 2.48, Pt60 2.48"}, "bader_charges_e": {"Pt60": 0.05, "Ti65": 1.9, "Cl66": -0.31, "sum over the atoms from the gas": 0.05}, "work_function_eV": 5.85, "dipole_e_Å": -0.02, "other_bonds_since_the_reactants": "Pt57–Cl66, Pt59–Ti65, Pt59–Cl69, Pt61–Cl66, Pt63–Ti65 and Pt64–Ti65 formed"}, {"state": "the path's end", "is": "a minimum", "energy_eV": -1.87, "lengths_Å": {"Ti65–Cl66": 4.86, "Ti65–Pt60": 4.34, "Cl66–Pt60": 2.47}, "bonded_neighbours_Å": {"Pt60": "Cl66 2.47, 9 Pt at 2.67 to 3.00", "Ti65": "Cl68 2.19, Cl67 2.26, Cl69 2.28, Pt63 2.37, Pt59 2.79, Pt64 2.95", "Cl66": "Pt57 2.45, Pt60 2.47, Pt61 2.48"}, "bader_charges_e": {"Pt60": 0.05, "Ti65": 1.88, "Cl66": -0.32, "sum over the atoms from the gas": 0.04}, "work_function_eV": 5.68, "dipole_e_Å": 0.09, "other_bonds_since_the_reactants": "Pt57–Cl66, Pt59–Ti65, Pt59–Cl69, Pt61–Cl66, Pt63–Ti65, Pt64–Ti65 and Pt64–Cl67 formed"}]}, "structures": {"about": "Positions in Å of the reacting groups and the atoms that hold them, with the vacuum along +z. The slab is periodic in its plane, so two bonded atoms may be printed a cell apart. The minima and saddles are r²SCAN+rVV10's.", "the path's start": "Pt57 5.51 6.41 12.78; Pt59 8.27 1.51 12.89; Pt60 6.88 4.02 12.87; Pt61 8.32 6.42 12.77; Pt63 11.13 1.55 12.87; Pt64 9.73 4.04 12.90; Ti65 9.26 3.22 15.06; Cl66 7.07 4.25 15.24; Cl67 10.05 4.60 16.59; Cl68 11.25 1.84 15.24; Cl69 8.08 1.17 15.30", "saddle 1": "Pt57 5.51 6.40 12.77; Pt59 8.27 1.50 12.91; Pt60 6.89 3.97 12.84; Pt61 8.34 6.40 12.77; Pt63 11.13 1.53 12.90; Pt64 9.72 4.02 12.88; Ti65 9.73 2.93 14.99; Cl66 6.69 4.65 15.05; Cl67 10.02 4.47 16.51; Cl68 11.53 1.57 15.36; Cl69 8.05 1.45 15.40", "saddle 2": "Pt57 5.43 6.46 12.79; Pt59 8.30 1.54 12.92; Pt60 6.91 3.91 12.77; Pt61 8.42 6.46 12.79; Pt63 11.12 1.59 12.85; Pt64 9.75 4.00 12.84; Ti65 10.06 2.78 14.98; Cl66 6.89 5.63 14.56; Cl67 10.05 4.61 16.20; Cl68 11.74 1.60 15.84; Cl69 8.16 1.64 15.46", "the path's end": "Pt57 5.44 6.47 12.79; Pt59 8.31 1.56 12.91; Pt60 6.91 3.91 12.78; Pt61 8.42 6.49 12.79; Pt63 11.16 1.59 12.88; Pt64 9.76 4.03 12.87; Ti65 10.13 2.01 14.98; Cl66 6.91 5.63 14.56; Cl67 10.10 4.21 15.48; Cl68 11.43 0.98 16.41; Cl69 8.02 1.29 15.44"}, "notes_on_the_results": {"doubts": ["The program warned of the electronic state or energy of the surface before the step (unconfirmed nonmagnetic state).", "The program warned of the electronic state or energy of the path's start (unconfirmed nonmagnetic state).", "The program warned of the electronic state or energy of saddle 1 (unconfirmed nonmagnetic state).", "The program warned of the electronic state or energy of intermediate 1 (unconfirmed nonmagnetic state).", "The program warned of the electronic state or energy of saddle 2 (unconfirmed nonmagnetic state).", "The program warned of the electronic state or energy of the path's end (unconfirmed nonmagnetic state)."]}, "run_times": ["search for the step's paths with the learned potential PET-MAD and D3(BJ) (69 atoms): 2,946 s on 16 vCPUs (AMD EPYC).", "first guesses at the step's saddles with the learned potential PET-MAD and D3(BJ) (69 atoms): 212 s on 16 vCPUs (Intel Xeon).", "searches for saddles and their ends with a learned potential, and not DFT, 3 runs (69 atoms): 14 to 281 s each on one shared H100.", "turning groups about their bonds, with no energies: 2 s on 4 vCPUs (AMD EPYC).", "relaxations with a learned potential, and not DFT, 2 runs (69 atoms): 26 to 52 s each on one shared H100.", "checks of the proposed structures with the learned potential PET-MAD and D3(BJ), 2 runs (69 atoms): 16 to 91 s each on 8 vCPUs (AMD EPYC, Intel Xeon).", "r²SCAN+rVV10 relaxation in our DFT code, with the learned potential PET-MAD choosing the steps, 9 runs (64 to 69 atoms): 132 to 1,131 s each on 16 vCPUs (AMD EPYC, Intel Xeon).", "r²SCAN+rVV10 single point in our DFT code, with a search for lower electronic states, 14 runs (64 to 69 atoms): 1,340 to 3,760 s each on 16 vCPUs (AMD EPYC, AMD EPYC 9755, Intel Xeon, Intel Xeon 6975P-C).", "r²SCAN+rVV10 relaxation of a molecule in our DFT code, with the learned potential PET-MAD choosing the steps (5 atoms): 52 s on 8 vCPUs (Intel Xeon).", "r²SCAN+rVV10 single point of a molecule in our DFT code, with a search for lower electronic states (5 atoms): 75 s on 8 vCPUs (Intel Xeon).", "r²SCAN+rVV10 search for saddles and their ends in our DFT code, with the learned potential PET-MAD choosing the steps (69 atoms): 8,525 s on 16 vCPUs (AMD EPYC).", "search for the lowest product with the learned potential PET-MAD and D3(BJ) (69 atoms): 359 s on 16 vCPUs (AMD EPYC).", "rev-vdW-DF2 single point of a molecule in our DFT code, with a search for lower electronic states (5 atoms): 28 s on 8 vCPUs (AMD EPYC).", "RPBE single point of a molecule in our DFT code, with a search for lower electronic states (5 atoms): 17 s on 8 vCPUs (AMD EPYC).", "rev-vdW-DF2 single point in our DFT code, with a search for lower electronic states (64 atoms): 267 s on 16 vCPUs (AMD EPYC).", "RPBE single point in our DFT code, with a search for lower electronic states (64 atoms): 257 s on 16 vCPUs (AMD EPYC).", "rev-vdW-DF2 single points on 4 structures in our DFT code, with a search for lower electronic states (69 atoms): 5,148 s on 16 vCPUs (Intel Xeon).", "RPBE single points on 4 structures in our DFT code, with a search for lower electronic states (69 atoms): 4,567 s on 16 vCPUs (Intel Xeon).", "r²SCAN+rVV10 force constants by finite differences in our DFT code, 5 runs (64 to 69 atoms): 166 to 3,531 s each on 16 vCPUs (AMD EPYC, AMD EPYC 9755, Intel Xeon, Intel Xeon 6975P-C).", "r²SCAN+rVV10 force constants by finite differences in our DFT code (5 atoms): 105 s on 8 vCPUs (AMD EPYC)."]}